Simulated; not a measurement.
{"formula": "TaCr2", "space_group": "Fd-3m", "property": "surface energy and work function", "of": {"face": "(1 0 0)", "terminations": ["Ta, with 2 Cr at 0.86 Å beneath it as cut", "2 Cr, with Ta at 0.86 Å beneath it as cut"]}, "method": {"name": "r²SCAN on a slab", "program": "dft", "known_error": "In our r²SCAN tests, work functions were 0.2 eV too low on average and up to 0.7 (37 faces of 16 crystals), and five elements' mean surface energies within 21% of measurement; compounds' are untested."}, "notes": ["The slab has no spin, so any moment that Cr would take up at the face is left out.", "The surface stress is rough: in our test on one face of a metal, it went from 0.8 to 1.9 N/m with the mesh and the thickness.", "The cut breaks 42.1 Ta–Cr (2.86 Å), 16.8 Cr–Cr (2.44 Å) and 8.4 Ta–Ta (2.98 Å) bonds per nm², for the two new faces together.", "The slab's two sides differ, so its energy and stress are their means, and any pair of numbers is in the order of the terminations.", "The slab is bare and stoichiometric. A learned potential (PET-OMat) chose its cut and starting positions, from which r²SCAN relaxed it, with its middle held. A reconstruction may have been missed, and no other thickness was tried.", "The values leave out spin–orbit coupling.", "The remaining notes are on the crystal's structure and ground state.", "r²SCAN puts the magnetic metals Cr, Fe and Co too low in energy beside many of their compounds, so one that has been made can seem unstable, most of all where that element is among its competing phases."], "structure": {"origin_choice": 2, "cell": {"a": 6.893}, "sites": [["Ta", "8a", 0.125, 0.125, 0.125], ["Cr", "16d", 0.5, 0.5, 0.5]], "relaxed_in": "r²SCAN", "starting_structure": "a calculated one from the Materials Project", "slab": {"atoms": 30, "thickness_A": 17.2, "surface_cell": {"a": 4.87, "b": 4.87, "gamma": 90.0}}}, "values": {"mean_surface_energy_J_per_m2": 3.63, "work_function_eV": [4.0, 4.05], "mean_tensile_surface_stress_averaged_over_directions_N_per_m": 3.5, "outer_atoms_move_out_from_slab_middle_A": [{"Ta": -0.25}, {"Cr": -0.07}]}, "ground_state": {"method": "r²SCAN", "program": "dft", "energy_above_hull_meV_per_atom": 60, "magnetic_order": "none"}, "notes_on_the_results": {"notes": ["Relaxing forms new Cr–Cr bonds of 1.83 Å in place of severed ones.", "Another cut of this face gives 3.75 J/m², as the mean of its two sides."]}, "run_times": {"this_property": ["The learned potential PET-OMat, screening and relaxations of candidate slabs, 4 runs (at most 112 atoms): from 46 s (1 face) to 1.7 min (7 faces) on 16 vCPUs, summing to 4.1 min.", "r²SCAN relaxation in a fixed cell, 5 runs (cell with vacuum): from 1.8 min (24 atoms, 64 k-points, 6 steps) to 79 min (60 atoms, 32 k-points, 16 steps) on 16 vCPUs, summing to 2.0 h.", "r²SCAN relaxation in a fixed cell (30 atoms, 48 k-points, cell with vacuum, 6 steps): 26 s on one H100 GPU.", "r²SCAN single point, 8 runs: from 27 s (24 atoms, 144 k-points, cell with vacuum) to 13 min (60 atoms, 72 k-points, cell with vacuum) on 16 vCPUs, summing to 29 min.", "r²SCAN single point, 3 runs (6 atoms): from 48 s (2,736 k-points) to 1.8 min (2,592 k-points) on 4 vCPUs (AMD EPYC), summing to 3.5 min.", "Together these used 41 vCPU-hours and 26 s of an H100.", "These runs were for 6 cuts of its faces together."]}}